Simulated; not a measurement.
{"formula": "LaRuGeF", "space_group": "P4/nmm", "property": "optical response and colour of a metal", "method": {"name": "r²SCAN", "program": "dft", "known_error": "In our tests on 21 metals, its reflectance near 633 nm missed the measured one by 4 percentage points in the median, but by 19 to 28 in copper, TiN and AuAl₂, and in an earlier test by 38 in VN."}, "notes": ["The spectrum is that of independent particles, without local fields or spin–orbit coupling. The free electrons' damping isn't calculated, but taken as 0.1 eV. The transitions between bands are smeared by 0.1 eV, and their lifetimes, which would smooth peaks and dips, are left out.", "A reflectance is a flat surface's at normal incidence, and the colour is that of its mirror reflection in daylight. They and ε are means over polarisations. The film is free-standing and has that mean ε, and the sunlight is AM1.5G. The sphere is far smaller than the wavelength, and a value for a range is a mean over photon energy. The dip is the lowest clear local minimum from 390 to 750 nm, and its place is only rough.", "r²SCAN misplaces the f levels of La, so the transitions from or to them are unreliable.", "The lowest plasmon is taken as the first energy at which ε₁ rises through zero with an ε₂ under 2, or under 5 if that zero is sharp. The strongest peak of energy loss can lie far higher."], "structure": {"origin_choice": 2, "cell": {"a": 4.28, "c": 7.932}, "sites": [["La", "2c", 0.25, 0.25, 0.3135], ["Ru", "2a", 0.75, 0.25, 0], ["Ge", "2c", 0.25, 0.25, 0.8527], ["F", "2b", 0.75, 0.25, 0.5]], "relaxed_in": "r²SCAN", "starting_structure": "a calculated one from the Alexandria database"}, "values": {"unscreened_plasma_energy_of_free_electrons_eV": 2.24, "least_unscreened_plasma_energy_over_polarisations_eV": 1.15, "polarisation_of_plasmon_and_onset": "across c", "lowest_plasmon_eV": 3.31, "interband_onset_eV": null, "width_of_clear_window_above_plasmon_eV": 0.0, "reflectance_percent": {"450 nm": 33, "550 nm": 41, "633 nm": 42, "650 nm": 41}, "permittivity_at_633_nm": {"ε1": 4.9, "ε2": 14}, "dip_in_reflectance": {"wavelength_nm": 460, "reflectance_percent": 32}, "interband_ε2": {"0.5 eV": 1.2, "0.75 eV": 7.7, "1 eV": 17, "1.25 eV": 28, "1.5 eV": 11, "2 eV": 14, "3 eV": 11, "5 eV": 9.2}, "colour_CIELAB": {"L*": 70, "a*": 1, "b*": 8, "C*": 8}, "sunlight_absorbed_by_an_opaque_piece_percent": 58, "daylight_through_a_10_nm_film_percent": 38, "width_of_hyperbolic_range_eV": 0.11, "absorption_of_a_small_sphere_in_water_um2_per_um3": {"400 to 700 nm": 15, "700 to 1350 nm": 6.3}, "mean_interband_ε2_from_800_to_2500_nm": 14}, "ground_state": {"method": "r²SCAN", "program": "dft", "energy_above_hull_meV_per_atom": 28, "magnetic_order": "none"}, "notes_on_the_results": {"notes": ["The free electrons' plasma energy is 2.24 eV (2.6 across c and 1.1 along c). The plasmon is given for light polarised across c, where the crystal conducts best. That polarisation's ε₁ first rises through zero at 0.50 eV, but with an ε₂ of 6.9 that is too damped to count as a plasmon. The lowest zero that is sharp, or has little loss, is the plasmon at 3.31 eV. By axis, the lowest plasmons are: 3.31 eV (a zero at 0.50 eV is too damped) across c and none under 8 eV (a zero at 0.26 eV is too damped) along c.", "Up to 8 eV, the mean ε₂ of the transitions between bands has 5 peaks, of which the lowest in energy and the most prominent are 29 at 1.2 eV, 14 at 1.9 eV, 11 at 3.0 eV and 10 at 4.9 eV. For light polarised across c, the ε₂ of the transitions between bands is already over 1 at 0.3 eV, the lowest energy that is looked at, so no onset is given. It is over 1 at the plasmon, so no clear window, in which it would stay under 1, opens there.", "At 633 nm, by axis, ε is 3.3 + 19i across c and 8.1 + 3.5i along c. Depending on the polarisation, it reflects 50% across c and 26% along c, a contrast of 25 points by the unrounded values.", "Between 0.5 and 5 eV, a small sphere of it in water absorbs with its most prominent peak at 3.25 eV, where its cross-section for each volume is 43 μm² per μm³ and ε is −1.6 + 5.4i for the polarisation that absorbs most. The sphere's plasmon needs ε₁ near −3.5 and a small ε₂.", "From 0.32 eV to 0.43 eV the crystal is hyperbolic: ε₁ is negative for one polarisation and positive for another, and in both larger in size than ε₂. The loss matters least at 0.35 eV, where ε is −27 + 16i across c and 6.6 + 3.6i along c. Its lower end is set by the positive ε₁, and just beyond it ε is 4.1 + 4.8i along c. Its upper end is set by the negative ε₁, and just beyond it ε is −8.4 + 9.2i across c."]}, "run_times": {"this_property": ["r²SCAN single point with independent-particle optics (8 atoms, 392 k-points, 196-point k-mesh for the optics, 127 bands, k·p interpolation between the k-points): 82 s on 4 vCPUs (Intel Xeon)."]}}